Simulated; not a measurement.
{"formula": "La2IrSi3", "space_group": "Fmmm", "property": "Bader charges", "method": {"name": "r²SCAN, with Bader's analysis of the density", "program": "our DFT code", "known_error": "In our tests on over 100 crystals, our DFT code's and VASP's mean charges of an element differed by 0.01 e in the median, and by about 0.3 e at most, in perchlorates, where our DFT code's match a calculation with all the electrons."}, "notes": ["Sites are numbered by element in the order of the structure's list, and are given only where an element's atoms differ by 0.05 e or more.", "A Bader charge is not an oxidation state: in a salt it's usually smaller, and in an alloy it also counts how the atoms share the space.", "Our own script averages the atoms' charges, and gives any maximum of the density on a bond between two like atoms of a non-metal or metalloid to those atoms.", "Electrons between the atoms, as in an electride, count as an atom's unless the density has a maximum there.", "The values leave out spin–orbit coupling."], "values": {"mean_charges_e": {"La": 1.56, "Ir": -1.78, "Si": -0.45}, "charges_of_unlike_sites_e": {"La1": 1.6, "La2": 1.52}, "mean_basin_volumes_Å3": {"La": 21.7, "Ir": 27.1, "Si": 20.2}}, "structure": {"cell": {"a": 8.306, "b": 8.791, "c": 14.34}, "sites": [["La", "8f", 0.25, 0.25, 0.25], ["La", "8h", 0, 0.2469, 0], ["Ir", "8i", 0, 0, 0.1661], ["Si", "8i", 0, 0, 0.3324], ["Si", "16n", 0.25, 0, 0.416]], "relaxed_in": "r²SCAN", "starting_structure": "a calculated one from the Alexandria database"}, "ground_state": {"method": "r²SCAN", "program": "our DFT code", "energy_above_hull_meV_per_atom": 8, "magnetic_order": "none"}, "notes_on_the_results": {"notes": ["The remaining notes are on the crystal's structure and ground state.", "The crystal lies 8 meV per atom above another structure of this formula, one built by analogy with a form of La₂RhSi₃, in space group P6/mmm."]}, "run_times": {"this_property": ["Our DFT code, r²SCAN single point with Bader charges (12 atoms, 360 k-points): 15 s on 16 vCPUs (AMD EPYC)."]}}